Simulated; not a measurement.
{"formula": "La2Rh3Si5", "space_group": "Ibam", "property": "electron–phonon coupling and superconductivity", "method": {"name": "Harmonic phonons and their coupling to the electrons by linear response in r²SCAN, without spin–orbit coupling, and then the isotropic Eliashberg equations, with an assumed μ* of 0.13, the conventional value (arXiv:cond-mat/9604124), which we take at the phonons' root mean square energy", "program": "dft", "known_error": "In our tests on 39 superconductors it gave 0.3 to 5.5 times the measured transition temperature, and typically 1.3 times, on 20 its λ was typically 1.5 times the value inferred from experiment, and a few metals that hardly superconduct, or don't, got transitions of up to 12 K."}, "notes": ["The mesh of phonons stands for a supercell 12 Å wide. The electrons' smearing of 0.4 eV, with which the phonons were calculated, can hide a weak charge-density wave. For the sums over the Fermi surface, the phonons and their coupling were interpolated onto a much denser mesh.", "Our own script gets the gap at 0 K, which is Δ and not 2Δ, from the isotropic transition by Mitrović's fit, the coherence length from that gap, and the penetration depth from λ and the plasma energy, as means over directions for a crystal without defects."], "caution": "Some of these results are doubtful; see the notes after them.", "values": {"electron_phonon_coupling_lambda": 0.65, "lambda_by_the_element_that_moves": {"La": 0.17, "Rh": 0.26, "Si": 0.22}, "three_lowest_branches_share_of_lambda_percent": 21, "most_strongly_coupled_share_of_the_zone_that_gives_half_of_lambda_percent": 43, "superconducting_temperature_K": 3.4, "superconducting_temperature_at_other_mu_star_K": {"0.10": 4.9, "0.16": 2.3}, "superconducting_temperature_anisotropic_K": 3.7, "superconducting_temperature_by_mcmillans_formula_K": 3.9, "superconducting_temperature_by_allen_and_dynes_formula_K": 4.0, "superconducting_gap_meV": 0.53, "gap_spread_percent": 50, "london_penetration_depth_nm": 98, "coherence_length_nm": 75, "sommerfeld_coefficient_with_phonon_enhancement_mJ_per_K2_per_mol_of_formula_units": 18, "states_of_both_spins_at_fermi_level_per_eV_per_atom": 0.45, "plasma_energy_eV": 2.6, "root_mean_square_fermi_speed_1e6_m_per_s": 0.31, "coupling_weighted_logarithmic_mean_phonon_energy_meV": 16, "coupling_weighted_root_mean_square_phonon_energy_meV": 22, "lambda_times_mean_square_phonon_energy_meV2": 310, "phonon_energy_below_which_half_of_lambda_lies_meV": 15, "highest_phonon_energy_meV": 46}, "measured": ["Measured: superconducting temperature 4.45 K (oI40 (Co3Si5U2 type))."], "structure": {"cell": {"a": 10.027, "b": 11.903, "c": 5.866}, "sites": [["La", "8j", 0.2327, 0.3697, 0], ["Rh", "4a", 0, 0, 0.25], ["Rh", "8j", 0.1101, 0.6384, 0], ["Si", "4b", 0.5, 0, 0.25], ["Si", "8g", 0, 0.2261, 0.25], ["Si", "8j", 0.1492, 0.1075, 0]], "relaxed_in": "r²SCAN", "starting_structure": "a calculated one from the Materials Project"}, "ground_state": {"method": "r²SCAN", "program": "dft", "energy_above_hull_meV_per_atom": 0, "magnetic_order": "none"}, "notes_on_the_results": {"notes": ["The density of states is averaged over much less than 0.1 eV, and a mean over that range differs from it.", "The anisotropic transition temperature is from equations that let the gap vary over the Fermi surface, and follow the density of states away from the Fermi level. At a quarter of that temperature, the middle 90% of the states at the Fermi level have gaps of 0.42 to 0.70 meV, a spread of 50% of their mean.", "With an eighth of the points on the mesh for the Fermi surface, λ comes out within 1%, and the transition within 0.1 K. The full mesh's density of states is within 3% of the converged one. The phonons' own mesh wasn't refined. At q = (0, 0.5, 0.5) and q = (0.5, 0.5, 0) in the reciprocal axes of the cell that is given, where a distortion would double the primitive cell, the phonons are merely interpolated, so an instability there could be missed."]}, "run_times": {"this_property": ["r²SCAN single point (20 atoms, 32 k-points): 13 s on 4 vCPUs (AMD EPYC).", "r²SCAN single point (20 atoms, 288 k-points): 16 s on 16 vCPUs (AMD EPYC).", "r²SCAN relaxation (20 atoms, 144 k-points, 2 steps): 12 s on 16 vCPUs (AMD EPYC).", "r²SCAN DFPT electron–phonon coupling with its ground state, Boltzmann resistivity and Eliashberg equations (20 atoms, 108 k-points, 4-point q-mesh, 2,048-point fine k- and q-mesh): 82 min on 60 vCPUs (Intel Xeon).", "Together these used 82 vCPU-hours."]}}